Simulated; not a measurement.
{"formula": "La6RuIr2", "space_group": "P2_1/c", "property": "plasma frequency and Fermi velocity", "method": {"name": "r²SCAN", "program": "The DFT code and BoltzTraP2 26.3.1", "known_error": "In our tests on 28 metals, its plasma frequencies missed the measured ones by 13% in the median and were mostly too high, most of all in the magnets Fe and FeSn, at 1.7 and 2.6 times the measured."}, "notes": ["BoltzTraP2 interpolated the bands from 2198 irreducible k-points. The sums over the Fermi surface are at 300 K, without spin–orbit coupling. The plasma frequency is Drude's, unscreened. All electrons are taken to have one mean free path λ, which isn't calculated. Correlations that make electrons heavier are left out."], "values": {"plasma_frequency_eV": 2.01, "rms_fermi_velocity_1e5_m_per_s": 2.36, "resistivity_times_mean_free_path_1e-16_ohm_m2": 31.6, "lowest_plasma_frequency_eV": 1.75, "highest_plasma_frequency_eV": 2.35, "resistivity_times_mean_free_path_along_best_axis_1e-16_ohm_m2": 25.4, "resistivity_times_mean_free_path_along_worst_axis_1e-16_ohm_m2": 39.0}, "structure": {"cell": {"a": 7.048, "b": 7.403, "c": 12.289, "beta": 120.03}, "sites": [["La", "4e", 0.0671, 0.0781, 0.2394], ["La", "4e", 0.2756, 0.6886, 0.0929], ["La", "4e", 0.3818, 0.1806, 0.0618], ["Ru", "2a", 0, 0, 0], ["Ir", "4e", 0.3269, 0.1004, 0.7863]], "relaxed_in": "r²SCAN", "starting_structure": "a calculated one from the Alexandria database"}, "ground_state": {"method": "r²SCAN", "program": "dft", "energy_above_hull_meV_per_atom": 40, "magnetic_order": "none"}, "notes_on_the_results": {"notes": ["The plasma frequency is 2.35 eV along b, 1.88 at 18° from a and 1.75 at 18° from the normal to the ab plane, with a root mean square of 2.01. On their own k-mesh, these sums have 0.86 states per eV and atom at the Fermi level.", "The resistivity times λ is 25.4 × 10⁻¹⁶ Ω m² along b, 33.5 at 12° from [10−1] and 39.0 at 22° from [101], with a harmonic mean of 31.6."]}, "run_times": {"this_property": ["r²SCAN single point with band energies, 11 runs (18 atoms, 90 k-points): from 44 s (bands at 45 k-points) to 4.9 min (bands at 810 k-points) on 16 vCPUs, summing to 24 min.", "BoltzTraP2, band interpolation and Boltzmann transport, 5 runs (18 atoms): from 2 s (10 bands, 45 irreducible k-points) to 24 s (11 bands, 2,198 irreducible k-points) on 4 vCPUs (AMD EPYC), summing to 36 s.", "Together these used 6.4 vCPU-hours."]}}